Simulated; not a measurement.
{"formula": "CaZrO3", "space_group": "Pnma", "property": "doping limits", "method": {"name": "r²SCAN supercells of the charged native defects, at one k-point, corrected for their size, and set against HSE06's band edges, with the energies of some that come near setting a limit from a larger supercell of 200 atoms", "program": "VASP 6.6.1, with our DFT code for the band edges and the permittivity, and pydefect 0.10.1 for the correction", "known_error": "Where two crystals' limits differed by 0.75 eV or more, the one with the lower value had reached the higher measured carrier density in 26 of 26 p-type pairs, mostly against three oxides, and 36 of 47 n-type ones, and in wide gaps the limits can be too hopeful by 0.7 eV or more."}, "notes": ["The limits are from vacancies of Ca, Zr and O; interstitial Ca, Zr and O; the antisites O on Ca, O on Zr, Ca on O, Zr on O, Zr on Ca and Ca on Zr. Net charges are in brackets, with any spin. With its electrons paired, each is taken at its usual charges, or, if it has none, at growing charges of both signs, up to one that is too great for it, and beyond 4 only as far as its ions' full charges lead. Unpaired electrons are tried where one of those states has a level for them. A listed state needn't be the defect's stable one anywhere in the gap, and at a high charge may include carriers that the host traps beside it. The supercell has 80 atoms, and its images lie 11.2 Å apart. There, at one mean-value k-point, away from Γ, VASP relaxed 99 defect structures with PBEsol, and then, with r²SCAN, each defect's best at each charge that it held. A relaxation stops, often at its first step in the second functional, once it is predicted to gain under 4 meV more in the first or 8 meV in the second, and that gain is counted. One that runs out of steps may have up to 50 meV left. The size correction (after Kumagai and Oba) uses a static permittivity of 29 to 53 by axis.", "A limit is the Fermi level at which the first of these native defects costs nothing, and says nothing of whether a dopant dissolves or is shallow.", "Aligned by the mean electrostatic potential, HSE06's valence-band top lies 0.73 eV below r²SCAN's, and its conduction-band bottom 0.34 eV above r²SCAN's, whose gap is 4.57 eV with the supercell's settings. HSE06 can make a gap this wide too narrow, and both limits too hopeful. In our tests the limits were up to 0.7 eV too hopeful in main-group oxides and nitrides, and the gaps fell shortest in salts, while those of titanates and a tantalate were about right. The chemical potentials are bounded by the crystal's competing phases, calculated in our DFT code with r²SCAN at 0 K, and by O₂ at 1000 K and 1 bar, with free energies from CODATA and the NIST-JANAF tables. Any lower form of its own formula is ignored.", "The remaining notes are on the crystal's structure and ground state.", "The gap in r²SCAN is typically 20 to 30% too narrow, by our tests."], "caution": "The crystal's structure or ground state is in some doubt; see the notes after the results.", "values": {"host_band_gap_eV": 5.64, "p_type_limit_above_valence_band_eV": 1.75, "n_type_limit_below_conduction_band_eV": 0.23, "growth_for_these_limits": "the best for each doping"}, "structure": {"cell": {"a": 5.771, "b": 8.013, "c": 5.579}, "sites": [["Ca", "4c", 0.0516, 0.25, 0.4862], ["Zr", "4a", 0, 0, 0], ["O", "4c", 0.4583, 0.25, 0.6078], ["O", "8d", 0.2002, 0.5573, 0.6975]], "relaxed_in": "r²SCAN", "starting_structure": "a measured one from the Crystallography Open Database"}, "ground_state": {"method": "r²SCAN", "program": "our DFT code", "energy_above_hull_meV_per_atom": 0, "magnetic_order": "none"}, "notes_on_the_results": {"notes": ["With r²SCAN, VASP also relaxed the defects that come within 0.2 eV of setting a limit in a larger supercell, of 200 atoms whose images lie 14.9 Å apart, and corrected them likewise. That changed their energies by −0.07 eV for Zr on Ca (2+), −0.03 eV for the Ca vacancy (2−) and −0.01 eV for Ca on Zr (2−). The results include those changes, while the structures and the other defects' energies are the first cell's. The first cell alone gave a p-type limit of 1.71 eV and an n-type limit of 0.23 eV. In our tests, doubling the cell once more moved such defects' pinning levels by 0.03 eV on average, either way, and by 0.16 at most.", "p-type limit: 1.75 eV, counted from the valence-band top into the gap. With the Fermi level there, Zr on Ca (2+) costs nothing. This is in the growth that favours p-type doping most, with chemical potentials, counted from the elements at 0 K, of −5.39 eV for Ca, −9.29 eV for Zr and −1.10 eV for O, in equilibrium with O₂ gas at 1000 K and 1 bar and solid Ca₂ZrO₄ (structure by analogy). The limit depends on how stable solid Ca₂ZrO₄ really is, for which only a predicted structure was used.", "In that growth, with the Fermi level at the valence-band top, the formation energies, in the order in which the donors would pin it, are −3.49 eV for Zr on Ca (2+), −2.18 eV for the O vacancy (2+), −2.62 eV for interstitial Zr (4+), −3.66 eV for Zr on O (6+), −1.66 eV for Ca on O (4+), −0.84 eV for Zr on O (5+, spin 1/2), 0.20 eV for interstitial Ca (2+), 1.52 eV for interstitial Zr (3+, spin 1/2), 1.67 eV for Ca on O (3+, spin 1/2), 2.32 eV for Zr on O (4+), 1.45 eV for the O vacancy (+, spin 1/2), 5.11 eV for O on Zr (3+, spin 3/2), 3.66 eV for O on Ca (2+), 6.35 eV for Zr on O (3+, spin 1/2), 5.89 eV for Ca on O (2+), 6.28 eV for O on Zr (2+, spin 1), 4.28 eV for O on Ca (+, spin 1/2), 10.54 eV for Zr on O (2+, spin 1), 7.29 eV for O on Zr (+, spin 1/2), 11.05 eV for Ca on O (+, spin 1/2) and 15.35 eV for Zr on O (+, spin 1/2). Zr on Ca (2+) has 6 O at 2.12 to 2.26 Å, where Ca had 6 O at 2.33 to 2.65 Å.", "n-type limit: 0.23 eV, counted from the conduction-band bottom into the gap. With the Fermi level there, the Ca vacancy (2−) and Ca on Zr (2−) cost nothing. By HSE06's edges that is too near the edge to tell whether n-type doping is hindered. This is in the growth that favours n-type doping most, with chemical potentials, counted from the elements at 0 K, of −1.03 eV for Ca, −0.24 eV for Zr and −5.57 eV for O, in equilibrium with solid ZrO (structure by analogy). The limit depends on how stable solid ZrO really is, for which only a predicted structure was used.", "In that growth, with the Fermi level at the conduction-band bottom, the formation energies, in the order in which the acceptors would pin it, are −0.47 eV for the Ca vacancy (2−), −0.47 eV for Ca on Zr (2−), 0.53 eV for the Zr vacancy (4−), 0.88 eV for O on Ca (4−), 0.84 eV for interstitial O (2−), 4.09 eV for O on Zr (5−, spin 1/2), 5.78 eV for O on Zr (6−), 3.63 eV for O on Ca (3−, spin 1/2), 4.88 eV for the Zr vacancy (3−, spin 1/2), 6.58 eV for Zr on O (4−), 7.03 eV for O on Zr (4−), 6.57 eV for Zr on O (3−, spin 1/2), 6.05 eV for O on Ca (2−), 6.62 eV for Zr on O (2−), 10.72 eV for O on Zr (3−, spin 1/2), 3.96 eV for interstitial O (−, spin 1/2), 8.18 eV for Ca on O (2−), 4.90 eV for Ca on Zr (−, spin 1/2), 4.93 eV for the Ca vacancy (−, spin 1/2), 7.01 eV for Zr on O (−, spin 1/2), 14.19 eV for O on Zr (2−), 8.01 eV for Ca on O (−, spin 1/2), 10.28 eV for O on Ca (−, spin 1/2) and 17.79 eV for O on Zr (−, spin 1/2). Where a defect costs more at a greater charge, by these energies it never takes that charge with the Fermi level in the gap. For a lower form of O on Zr (6−) there is only a rough estimate from PBEsol, by which it would pin the Fermi level later. Around the Ca vacancy (2−), its 6 nearest O (at first 2.33 to 2.65 Å away) move about 0.2 Å outwards.", "O on Ca (4+), O on Ca (3+) and O on Zr (4+) are left out, since each doesn't hold that charge here, and takes electrons from the valence band or from distant atoms. Ca on O (4−) and Ca on O (3−) are left out, since each doesn't hold that charge here, and gives electrons to the conduction band or to distant atoms. Whether a defect holds a charge was tested only in PBEsol or r²SCAN, so a state that is left out might be held with the Fermi level between r²SCAN's band edge and HSE06's. The n-type limit lies beyond r²SCAN's own band edge, so such a state could pin the Fermi level sooner. One of the runs for O on Ca (3−, spin 1/2) gave no usable energy, so a cheaper form may have been missed. A hole or an electron in a wide orbital that is made of a band's own states is taken to move with that band's edge from r²SCAN to HSE06. The formation energies above include that change, which is 0.73 eV for the Ca vacancy (−, spin 1/2), 0.67 eV for Ca on O (2−), 0.34 eV for Ca on O (−, spin 1/2) and 0.73 eV for Ca on Zr (−, spin 1/2).", "The remaining notes are on the crystal's structure and ground state.", "Learned potentials relaxed some other structures of this formula and put them higher, and DFT didn't calculate them, so one may still be lower."]}, "run_times": {"this_property": ["Our DFT code, r²SCAN single point (20 atoms, 36 k-points): 9 s on 4 vCPUs (Intel Xeon 6975P-C).", "Our DFT code, HSE06 single point with band energies (20 atoms, 24 k-points, bands at 5 k-points): 79 s on 16 vCPUs (Intel Xeon).", "Our DFT code, r²SCAN single point with band energies (20 atoms, 90 k-points, bands at 4 k-points): 9 s on 4 vCPUs (AMD EPYC 9R45).", "Our DFT code, r²SCAN DFPT Γ-point phonons, permittivity and Born charges with their ground state (20 atoms, 36 k-points, further k-points of its own for the field's response): 32 s on 16 vCPUs (AMD EPYC).", "pydefect, finite-size charge corrections, 150 runs: 2 to 6 s each on 4 vCPUs (Intel Xeon), summing to 8.2 min.", "Its runs, timed or not, include those on the perfect crystal, and any on an element, but not those behind its hull of competing phases."]}}